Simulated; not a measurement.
{"formula": "Cu3(SeO3)2F2", "space_group": "C2/m", "property": "Bader charges", "method": {"name": "r²SCAN+U+rVV10 (U = 3 eV on Cu), with Bader's analysis of the density", "program": "our DFT code", "known_error": "In our tests on over 100 crystals, our DFT code's and VASP's mean charges of an element differed by 0.01 e in the median, and by about 0.3 e at most, in perchlorates, where our DFT code's match a calculation with all the electrons."}, "notes": ["Sites are numbered by element in the order of the structure's list, and are given only where an element's atoms differ by 0.05 e or more.", "A Bader charge is not an oxidation state: in a salt it's usually smaller, and in an alloy it also counts how the atoms share the space.", "Our own script averages the atoms' charges, and gives any maximum of the density on a bond between two like atoms of a non-metal or metalloid to those atoms.", "The remaining notes are on the crystal's structure and ground state.", "In our tests on ten oxides and oxychlorides of divalent Cu, the gap in r²SCAN with a U missed measured ones by 0.4 eV on average, and was from 1.0 too narrow to 0.4 too wide.", "r²SCAN+U+rVV10 can choose the wrong magnetic order, or give one to a crystal that really has none."], "structure": {"cell": {"a": 8.704, "b": 6.206, "c": 6.666, "beta": 109.49}, "sites": [["Cu", "2a", 0, 0, 0], ["Cu", "4i", 0.4642, 0, 0.2454], ["Se", "4i", 0.1574, 0, 0.6955], ["O", "4i", 0.3502, 0, 0.8576], ["O", "8j", 0.0679, 0.1913, 0.8139], ["F", "4i", 0.3233, 0, 0.4034]], "relaxed_in": "r²SCAN+U+rVV10 (U = 3 eV on Cu)", "starting_structure": "a calculated one, made by putting other elements into a structure from the Materials Project or the Crystallography Open Database and relaxing it with the learned potential PET-OMat"}, "values": {"mean_charges_e": {"Cu": 1.31, "Se": 2.08, "O": -1.1, "F": -0.76}, "charges_of_unlike_sites_e": {"Cu1": 1.24, "Cu2": 1.35}, "mean_basin_volumes_Å3": {"Cu": 10.5, "Se": 14.4, "O": 13.0, "F": 15.6}}, "ground_state": {"method": "r²SCAN+U+rVV10", "program": "our DFT code", "energy_above_hull_meV_per_atom": 68, "magnetic_order": "antiferromagnetic"}, "run_times": {"this_property": ["Our DFT code, r²SCAN+U+rVV10 single point with Bader charges (26 atoms, 120 k-points, spin-polarised): 56 s on 16 vCPUs (Intel Xeon)."]}}